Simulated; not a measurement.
{"formula": "ScAgPo2", "space_group": "P-3m1", "property": "lattice thermal conductivity", "of": {"temperature_K": 300}, "method": {"name": "the phonons' Boltzmann equation with three-phonon, four-phonon and isotope scattering, and wave-like tunnelling between branches, on forces from r²SCAN+rVV10", "program": "The DFT code, phono3py 4.13 and FourPhonon 1.3, with our own scripts for the force constants", "known_error": "In our test of r²SCAN near 300 K on 7 crystals with such strongly damped phonons, it was typically a factor of 1.4 from the measured value, and mostly too low."}, "notes": ["The crystal is taken as perfectly ordered, and any mixing of its elements on one kind of site, as in a solid solution, would usually lower the conductivity, and greatly if their masses differ widely.", "The conductivity is a mean over directions, for the perfect lattice as it is at 0 K, whether or not that survives to this temperature.", "The force constants were fitted to the forces in 108 randomly displaced supercells, with Born charges found by perturbation theory with r²SCAN.", "The strongest bonds set the cubic forces' share, which says little of a loosely held atom.", "The carriers' medians are weighted by the heat that each mode carries, and that of the free path needn't be the product of the other two. These medians follow whichever modes still carry the heat, so more scattering can raise them.", "Branches are counted from the lowest at each wavevector.", "The phonons' mesh has 3,971 wavevectors, and a listed mode's share of the heat is that of all its equivalent wavevectors together. The modes nearest Γ also stand for the longer waves that the mesh misses, so their shares, and those of the lowest frequencies, depend on the mesh. The four-phonon rates are sampled at random, so the lifetime and share of a mode that is scattered mostly that way can be far off.", "Tunnelling between branches is in the conductivity, and is left out of the shares of the heat and of the medians.", "Po is taken as one isotope, and the defects that radioactive decay leaves in a real crystal, which lower its conductivity, are left out.", "Wavevectors q are in the reciprocal axes of the conventional cell.", "The vibrations are calculated without spin–orbit coupling, which can shift them with such heavy atoms.", "The remaining notes are on the crystal's structure and ground state.", "Nearly all the compounds of Po from which the hull is built are copies of like elements' compounds, so a missing competing phase is likelier than usual.", "Without spin–orbit coupling, the gap in r²SCAN+rVV10 of a compound of Pb, Bi or Po can be far wider than the real one, as it is in PbTe and Bi₂Te₃.", "With spin–orbit coupling a gap in r²SCAN+rVV10 is usually too narrow, so it needn't be nearer the real one than the gap without."], "caution": "Some of these results are doubtful; see the notes after them.", "structure": {"cell": {"a": 4.32, "c": 6.978}, "sites": [["Sc", "1a", 0, 0, 0], ["Ag", "1b", 0, 0, 0.5], ["Po", "2d", "1/3", "2/3", 0.2471]], "relaxed_in": "r²SCAN+rVV10", "starting_structure": "a calculated one, made by putting other elements into a structure from the Materials Project or the Crystallography Open Database, with its cell estimated from like compounds, by learned potentials and a fit to DFT's volumes"}, "values": {"conductivity_W_per_m_K": 1.0, "conductivity_by_axis_W_per_m_K": {"a": 1.0, "b": 1.0, "c": 1.0}, "isotopically_pure_conductivity_W_per_m_K": 1.0, "conductivity_in_100_nm_grains_W_per_m_K": 0.85, "conductivity_by_axis_within_one_100_nm_grain_W_per_m_K": {"a": 0.83, "b": 0.83, "c": 0.87}, "frequency_below_which_heat_is_carried_in_100_nm_grains_cm-1": {"50%": 48, "90%": 169}, "percent_of_heat_by_the_lowest_three_branches_in_100_nm_grains": 54, "lattice_thermal_diffusivity_mm2_per_s": 0.71, "isochoric_heat_capacity_MJ_per_m3_K": 1.44, "heat_carriers": {"median_free_path_nm": 3.6, "median_speed_km_per_s": 1.4, "median_lifetime_ps": 2.6, "percent_of_heat_capacity_that_carries_half_the_heat": 3.8}, "frequency_below_which_heat_is_carried_cm-1": {"50%": 38, "90%": 165}, "percent_of_heat_by_frequency_cm-1": {"0 to 20": 27, "20 to 40": 25, "40 to 60": 15, "60 to 80": 14, "80 to 100": 4, "100 to 120": 0, "120 to 140": 0, "140 to 160": 2, "160 to 180": 8, "over 180": 4}, "percent_of_heat_by_branch": {"1": 19, "2": 14, "3": 28, "4": 8, "5": 7, "6": 5, "7 to 12": 18}, "modes_that_carry_the_most_heat": [{"branch": 3, "at": "q = (1/19, 0, 0)", "equivalent_wavevectors": 6, "frequency_cm-1": 14, "speed_km_per_s": 3.1, "lifetime_ps": 73, "percent_of_heat": 7.6}, {"branch": 3, "at": "q = (0, 0, 1/11)", "equivalent_wavevectors": 2, "frequency_cm-1": 13, "speed_km_per_s": 3.0, "lifetime_ps": 94, "percent_of_heat": 3.2}, {"branch": 1, "at": "q = (1/19, 0, 0)", "equivalent_wavevectors": 6, "frequency_cm-1": 7, "speed_km_per_s": 1.5, "lifetime_ps": 120, "percent_of_heat": 3.0}, {"branch": 1, "at": "q = (1/19, 0, 1/11)", "equivalent_wavevectors": 6, "frequency_cm-1": 9, "speed_km_per_s": 1.4, "lifetime_ps": 120, "percent_of_heat": 2.5}, {"branch": 2, "at": "q = (0, 1/19, 1/11)", "equivalent_wavevectors": 6, "frequency_cm-1": 9, "speed_km_per_s": 1.4, "lifetime_ps": 89, "percent_of_heat": 1.7}, {"branch": 3, "at": "q = (1/19, 1/19, 0)", "equivalent_wavevectors": 6, "frequency_cm-1": 25, "speed_km_per_s": 2.9, "lifetime_ps": 21, "percent_of_heat": 1.5}, {"branch": 3, "at": "q = (0, 1/19, 1/11)", "equivalent_wavevectors": 6, "frequency_cm-1": 20, "speed_km_per_s": 3.1, "lifetime_ps": 13, "percent_of_heat": 1.1}, {"branch": 3, "at": "q = (2/19, 0, 0)", "equivalent_wavevectors": 6, "frequency_cm-1": 28, "speed_km_per_s": 2.9, "lifetime_ps": 16, "percent_of_heat": 1.0}], "heat_capacity_weighted_anharmonic_linewidth_percent_of_frequency": 6.2, "cubic_forces_at_classical_thermal_displacements_percent_of_harmonic": 24, "four_phonon_percent_of_heat_carrying_phonons_scattering": 21, "tunnelling_percent_of_conductivity": 13}, "ground_state": {"method": "r²SCAN+rVV10", "program": "dft", "energy_above_hull_meV_per_atom": 36, "magnetic_order": "none"}, "notes_on_the_results": {"notes": ["The conductivity would be 25% higher without four-phonon scattering, and 2% higher in the relaxation-time approximation.", "Our own correction for the longest sound waves, which phono3py's mesh samples poorly, gives 8% of the conductivity.", "The grains' walls are taken to scatter every phonon. The conductivity in grains includes 0.14 W/(m K) of tunnelling, which was calculated again with the walls' scattering added to the modes' widths. The values by axis within one grain include tunnelling.", "Tunnelling isn't calculated again for the mean values without four-phonon scattering and with one isotope of each element, but is held at 0.14 W/(m K).", "By the fitted force constants, the lowest optical mode at Γ is 66 cm⁻¹, moving the atoms mostly perpendicular to c, with 81% of its kinetic energy on Ag and 15% on Po; and the lowest mode of the waves that double the cell, at M, is 31 cm⁻¹, moving the atoms mostly perpendicular to c, with 50% of its kinetic energy on Ag and 44% on Po. Under 40 cm⁻¹ the fit can be off by tens of cm⁻¹, and can hide a weak instability. A mode can be low because its atoms are heavy, so these shares needn't show which atom is held most loosely.", "At 300 K its phonons are strongly damped. Heat then also shifts their frequencies, which is left out, and can change the value by a third or more.", "A separate calculation of its harmonic spectrum, by frozen waves, found no imaginary mode at its own wavevectors.", "The remaining notes are on the crystal's structure and ground state.", "Spin–orbit coupling takes the ground state's density of states at the Fermi level from 0.00 to 0.14 per eV per atom."]}, "run_times": {"this_property": ["Drawing of randomly displaced supercells: 1 s on 4 vCPUs (AMD EPYC).", "r²SCAN+rVV10 single point, 108 runs: from 36 s (16 atoms, 36 k-points) to 4.7 min (32 atoms, 60 k-points) on 16 vCPUs (Intel Xeon), summing to 2.8 h.", "r²SCAN+rVV10 single point, 4 runs (16 atoms, 3×3×3 k-mesh): 83 s to 1.8 min each on 4 vCPUs (Intel Xeon), summing to 6.8 min.", "r²SCAN DFPT permittivity and Born charges with their ground state (4 atoms, 243 k-points, 2,048-point k-mesh for the field's response in a reduced basis, 6,912-point k-mesh for the sum of the electric susceptibility): 4.5 min on 16 vCPUs (Intel Xeon).", "phono3py and FourPhonon, phonon Boltzmann transport with three-phonon scattering and randomly sampled four-phonon processes, after a fit of force constants to given forces (4 atoms, 3,971 three-phonon q-points): 3.7 min on 16 vCPUs (Intel Xeon).", "Together these used 48 vCPU-hours."]}}